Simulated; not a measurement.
{"formula": "Sr2Ir3Ge", "space_group": "R-3m", "property": "Bader charges", "method": {"name": "r²SCAN, with Bader's analysis of the density", "program": "our DFT code", "known_error": "In our tests on over 100 crystals, our DFT code's and VASP's mean charges of an element differed by 0.01 e in the median, and by about 0.3 e at most, in perchlorates, where our DFT code's match a calculation with all the electrons."}, "notes": ["A Bader charge is not an oxidation state: in a salt it's usually smaller, and in an alloy it also counts how the atoms share the space.", "Our own script averages the atoms' charges, and gives any maximum of the density on a bond between two like atoms of a non-metal or metalloid to those atoms.", "Electrons between the atoms, as in an electride, count as an atom's unless the density has a maximum there.", "The values leave out spin–orbit coupling."], "caution": "The crystal's structure or ground state is in some doubt; see the notes after the results.", "values": {"mean_charges_e": {"Sr": 1.31, "Ir": -0.89, "Ge": 0.06}, "mean_basin_volumes_Å3": {"Sr": 15.9, "Ir": 22.0, "Ge": 16.3}}, "structure": {"cell": {"a": 5.624, "c": 12.522}, "sites": [["Sr", "6c", 0, 0, 0.3756], ["Ir", "9d", 0.5, 0, 0.5], ["Ge", "3a", 0, 0, 0]], "relaxed_in": "r²SCAN", "starting_structure": "a calculated one from the Alexandria database"}, "ground_state": {"method": "r²SCAN", "program": "our DFT code", "energy_above_hull_meV_per_atom": 115, "magnetic_order": "none"}, "notes_on_the_results": {"notes": ["The remaining notes are on the crystal's structure and ground state.", "Spin–orbit coupling takes the ground state's density of states at the Fermi level from 0.53 to 0.83 per eV per atom. So large a change may come from a sharp peak, and is then unreliable."]}, "run_times": {"this_property": ["Our DFT code, r²SCAN single point with Bader charges (6 atoms, 784 k-points): 21 s on 4 vCPUs (Intel Xeon)."]}}